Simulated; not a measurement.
{"formula": "LiNbCl6", "space_group": "R-3", "property": "relaxed structure and formation energy", "method": {"name": "r²SCAN+rVV10", "program": "dft"}, "notes": ["A learned potential took the relaxation's first steps, and DFT finished it. No distortion of lower symmetry was looked for, except any that an order of spins or orbitals brings, so the crystal may be unstable against one.", "The hull is built from a list of measured and predicted phases of these elements, in the same method. Most of those were relaxed by a learned potential and then loosely by DFT, which in a few left the potential's cell as it was.", "In our tests the cohesive energies of 22 transition metals missed by 0.4 eV per atom on average, and a compound carries its elements' errors in proportion.", "The formation energy is relative to bcc Li, bcc Nb and Cl₂ molecules.", "Our list of phases has no other structure of this formula, so none was compared.", "The gap of a halide in r²SCAN+rVV10 is typically 25 to 35% too narrow, by our tests."], "structure": {"cell": {"a": 6.137, "c": 16.871}, "sites": [["Li", "3a", 0, 0, 0], ["Nb", "3b", 0, 0, 0.5], ["Cl", "18f", 0, 0.3153, 0.5805]], "relaxed_in": "r²SCAN+rVV10", "before_relaxation": {"source": "a calculated one from the Alexandria database", "space_group": "R-3", "cell": {"a": 6.451, "c": 17.189}, "sites": [["Li", "3a", 0, 0, 0], ["Nb", "3b", 0, 0, 0.5], ["Cl", "18f", 0.0194, 0.3116, 0.5798]]}}, "values": {"formation_energy_eV_per_atom": -1.694, "energy_above_hull_meV_per_atom": 21, "cohesive_energy_eV_per_atom": 3.73, "band_gap_eV": 2.36, "gap_is_direct": false, "least_direct_gap_eV": 2.47, "density_g_per_cm3": 2.83, "volume_Å3_per_atom": 22.93, "magnetic_order": "none", "dimensions_of_bonding": 3, "is_polar": false, "nearest_neighbours_Å": {"Nb–Cl": 2.36, "Li–Cl": 2.56}, "neighbours": {"Li": "6 Cl at 2.56 Å [LiCl₆ octahedron]", "Nb": "6 Cl at 2.36 Å [NbCl₆ octahedron]", "Cl": "1 Nb at 2.36 Å and 1 Li at 2.56 Å"}, "lowest_mixture_of_other_formulas": [{"formula": "NbCl5", "space_group": "C2/m", "share_of_atoms": 0.75, "formation_energy_eV_per_atom": -1.579, "structure_is_from": "the Materials Project"}, {"formula": "LiCl", "space_group": "Fm-3m", "share_of_atoms": 0.25, "formation_energy_eV_per_atom": -2.126, "structure_is_from": "the Materials Project"}], "energy_above_that_mixture_meV_per_atom": 21}, "notes_on_the_results": {"notes": ["Through its 6 Cl, Li shares corners with 6 Nb. Through its 6 Cl, Nb shares corners with 6 Li.", "No moments survive from a start with parallel spins.", "The band gap is indirect, from a point near k = (0.14, −0.09, 0.05) to the zone-boundary point k = (0.5, 0, 0.5). The least direct gap lies at Γ. Here k is in the reciprocal axes of the conventional cell."], "on_the_method": {"known_error": "On compounds with a large volume per atom in our tests, it missed measured formation enthalpies by 0.06 eV per atom and volumes by 1.7% on average. Its competing phases and elements may have used any of our builds. Put on one zero, their energies agreed within 0.13 meV per atom in nine of ten, but about one magnetic run in fifty ended in another state."}}, "run_times": {"relaxation_and_ground_state": ["The learned potential PET-MAD, first guess at the structure, which DFT may not use (8 atoms): 13 s on 4 vCPUs (Intel Xeon).", "r²SCAN+rVV10 single point, 2 runs (8 atoms): 7 s (4×4×4 k-mesh, spin-polarised) and 8 s (6×6×6 k-mesh) on 4 vCPUs (Intel Xeon).", "r²SCAN+rVV10 relaxation (8 atoms, 4×4×4 k-mesh, 5 steps): 11 s on 4 vCPUs (Intel Xeon).", "r²SCAN+rVV10 single point with band energies, 3 runs (8 atoms, 4×4×4 k-mesh): from 5 s (bands at 26 k-points) to 7 s (bands at 80 k-points) on 4 vCPUs (Intel Xeon), summing to 17 s.", "Together these used 3.7 vCPU-minutes."]}}